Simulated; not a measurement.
{"formula": "Sc5Pb3", "space_group": "P6_3/mcm", "property": "relaxed structure and ground state", "method": {"name": "vdW-DF-cx", "program": "VASP 6.6.1", "in_general": "The crystal is relaxed with density functional theory in VASP, a plane-wave PAW code, using vdW-DF-cx, a nonlocal van der Waals functional, with spin. DFT starts from a learned potential's guess (PET-MAD or PET-OMat) where that lies near the starting structure, and from the starting structure too where the guess goes far. A few collinear magnetic orders are tried wherever a moment survives, and the relaxation keeps the starting symmetry unless such an order lowers it. All this is at 0 K, for perfectly ordered crystals, without zero-point energy, spin–orbit coupling or a Hubbard U. VASP gives the energies, forces and stresses, and our own optimiser moves the atoms and the cell, with the stress corrected for the finite cutoff."}, "structure": {"cell": {"a": 8.456, "c": 6.104}, "sites": [["Sc", "4d", "1/3", "2/3", 0], ["Sc", "6g", 0.2347, 0, 0.25], ["Pb", "6g", 0.6061, 0, 0.25]], "relaxed_in": "vdW-DF-cx", "starting_structure": "a measured one from the Crystallography Open Database", "before_relaxation": {"space_group": "P6_3/mcm", "cell": {"a": 8.467, "c": 6.158}, "sites": [["Sc", "4d", "1/3", "2/3", 0], ["Sc", "6g", 0.24, 0, 0.25], ["Pb", "6g", 0.606, 0, 0.25]]}}, "values": {"volume_Å3_per_atom": 23.62, "density_g_per_cm3": 7.44, "formation_energy_eV_per_atom": -0.534, "band_gap_eV": 0.0, "magnetic_order": "none"}, "measured": ["Measured at an unlisted temperature: a = 8.467 Å and c = 6.158 Å (Jeitschko and Parthé, Acta Crystallographica 19, 275, 1965; COD 2310215). The relaxed volume is 1.1% smaller. In the measured cell, the relaxed fractional coordinates put every atom within 0.05 Å of its measured place."], "notes_on_the_results": {"notes": ["Relaxed Sc₅Pb₃: space group P6_3/mcm, 16 atoms in the primitive cell, 23.62 Å³ per atom, 7.44 g/cm³", "Neighbours: Sc1 has 6 Pb at 3.02 Å and 8 Sc (2 at 3.05 and 6 at 3.65 Å). Sc2 has 5 Pb (2 at 2.90, 1 at 3.14 and 2 at 3.34 Å) and 10 Sc (2 at 3.44, 4 at 3.64 and 4 at 3.65 Å). Pb has 9 Sc at 2.90 to 3.34 Å and 2 Pb at 3.54 Å.", "Formation energy: −0.534 eV per atom, from hcp Sc (space group P6_3/mmc) and fcc Pb (space group Fm-3m).", "Magnetism: no moments. No lower state came from starting with parallel or opposed spins.", "Band gap (vdW-DF-cx): none, so it is a metal. The density of states at the Fermi level, averaged over about 0.1 eV, is 0.68 per eV per atom."]}, "run_times": {"this_calculation": ["The learned potential PET-MAD, first guess at the structure, which DFT may not use (16 atoms): 13 s on 4 vCPUs (AMD EPYC).", "VASP, vdW-DF-cx single point, 10 runs (16 atoms): from 91 s (96 k-points, light settings) to 7.1 min (96 k-points, spin-polarised, light settings) on 32 vCPUs, summing to 38 min.", "The learned potential PET-OMat, finite-difference Hessian to precondition DFT's relaxation (16 atoms): 11 s on 4 vCPUs (AMD EPYC).", "VASP, vdW-DF-cx relaxation (16 atoms, 80 k-points, 4 steps): 5.9 min on 32 vCPUs (AMD EPYC).", "VASP, vdW-DF-cx single point with band energies (16 atoms, 175 k-points, bands at 64 k-points): 8.8 min on 32 vCPUs (AMD EPYC).", "Together these used 28 vCPU-hours."]}}